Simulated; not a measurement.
{"formula": "MgZn2BeO4", "space_group": "I-42m", "property": "lattice thermal conductivity", "of": {"temperature_K": 300}, "method": {"name": "the phonons' Boltzmann equation with three-phonon, four-phonon and isotope scattering, and wave-like tunnelling between branches, on forces from r²SCAN", "program": "The DFT code, phono3py 4.13 and FourPhonon 1.3, with our own scripts for the force constants", "known_error": "In our test of r²SCAN near 300 K on 44 crystals that are bonded in three dimensions, it lay typically 13% above single crystals' measured values and 50% above polycrystals', and one in ten was off by a factor of 2."}, "notes": ["Mg and Zn are ordered here on sites with like surroundings, over which a real sample may mix them at random. The conductivity is the ordered model's. Scattering by disorder is left out, so the disordered alloy's may be several times lower, above all where it mixes unlike masses.", "The conductivity is a mean over directions, for the perfect lattice as it is at 0 K, whether or not that survives to this temperature.", "The force constants were fitted to the forces in 140 randomly displaced supercells, with Born charges found by perturbation theory with r²SCAN.", "The strongest bonds set the cubic forces' share, which says little of a loosely held atom.", "The carriers' medians are weighted by the heat that each mode carries, and that of the free path needn't be the product of the other two. These medians follow whichever modes still carry the heat, so more scattering can raise them.", "Branches are counted from the lowest at each wavevector.", "The phonons' mesh has 1,210 wavevectors, and a listed mode's share of the heat is that of all its equivalent wavevectors together. The modes nearest Γ also stand for the longer waves that the mesh misses, so their shares, and those of the lowest frequencies, depend on the mesh.", "Tunnelling between branches is in the conductivity, and is left out of the shares of the heat and of the medians.", "The grains' walls are taken to scatter every phonon. The values by axis within one grain have the bulk crystal's tunnelling.", "Wavevectors q are in the reciprocal axes of the conventional cell.", "The remaining notes are on the crystal's structure and ground state.", "The gap in r²SCAN is typically 20 to 30% too narrow, by our tests."], "structure": {"cell": {"a": 4.387, "c": 8.591}, "sites": [["Mg", "2a", 0, 0, 0], ["Zn", "4d", 0, 0.5, 0.25], ["Be", "2b", 0, 0, 0.5], ["O", "8i", 0.2212, 0.2212, 0.3888]], "relaxed_in": "r²SCAN", "starting_structure": "a calculated one from the Alexandria database"}, "values": {"conductivity_W_per_m_K": 29, "conductivity_by_axis_W_per_m_K": {"a": 30, "b": 30, "c": 26}, "isotopically_pure_conductivity_W_per_m_K": 31, "conductivity_in_100_nm_grains_W_per_m_K": 15, "conductivity_by_axis_within_one_100_nm_grain_W_per_m_K": {"a": 16, "b": 16, "c": 12}, "frequency_below_which_heat_is_carried_in_100_nm_grains_cm-1": {"50%": 115, "90%": 267}, "percent_of_heat_by_the_lowest_three_branches_in_100_nm_grains": 63, "lattice_thermal_diffusivity_mm2_per_s": 10, "isochoric_heat_capacity_MJ_per_m3_K": 2.87, "heat_carriers": {"median_free_path_nm": 83, "median_speed_km_per_s": 3.6, "median_lifetime_ps": 20, "percent_of_heat_capacity_that_carries_half_the_heat": 1.5}, "frequency_below_which_heat_is_carried_cm-1": {"50%": 85, "90%": 228}, "percent_of_heat_by_frequency_cm-1": {"0 to 50": 25, "50 to 100": 35, "100 to 150": 21, "150 to 200": 6, "200 to 250": 6, "250 to 300": 3, "over 300": 3}, "percent_of_heat_by_branch": {"1": 29, "2": 26, "3": 24, "4": 5, "5": 2, "6": 2, "7 to 24": 13}, "modes_that_carry_the_most_heat": [{"branch": 3, "at": "q = (1/11, 0, 0)", "equivalent_wavevectors": 4, "frequency_cm-1": 47, "speed_km_per_s": 6.6, "lifetime_ps": 93, "percent_of_heat": 4.1}, {"branch": 3, "at": "q = (1/11, 0, 1/5)", "equivalent_wavevectors": 8, "frequency_cm-1": 77, "speed_km_per_s": 7.0, "lifetime_ps": 44, "percent_of_heat": 4.0}, {"branch": 2, "at": "q = (1/11, 0, 0)", "equivalent_wavevectors": 4, "frequency_cm-1": 32, "speed_km_per_s": 4.5, "lifetime_ps": 160, "percent_of_heat": 3.3}, {"branch": 1, "at": "q = (1/11, 0, 0)", "equivalent_wavevectors": 4, "frequency_cm-1": 24, "speed_km_per_s": 3.6, "lifetime_ps": 240, "percent_of_heat": 3.2}, {"branch": 3, "at": "q = (0, 0, 1/5)", "equivalent_wavevectors": 2, "frequency_cm-1": 50, "speed_km_per_s": 6.3, "lifetime_ps": 100, "percent_of_heat": 2.5}, {"branch": 3, "at": "q = (1/11, 1/11, 0)", "equivalent_wavevectors": 4, "frequency_cm-1": 68, "speed_km_per_s": 6.6, "lifetime_ps": 62, "percent_of_heat": 2.4}, {"branch": 2, "at": "q = (1/11, 0, 1/5)", "equivalent_wavevectors": 8, "frequency_cm-1": 49, "speed_km_per_s": 4.4, "lifetime_ps": 45, "percent_of_heat": 1.7}, {"branch": 1, "at": "q = (0, 0, 1/5)", "equivalent_wavevectors": 2, "frequency_cm-1": 34, "speed_km_per_s": 4.3, "lifetime_ps": 150, "percent_of_heat": 1.6}], "heat_capacity_weighted_anharmonic_linewidth_percent_of_frequency": 0.72, "cubic_forces_at_classical_thermal_displacements_percent_of_harmonic": 19, "four_phonon_percent_of_heat_carrying_phonons_scattering": 5, "tunnelling_percent_of_conductivity": 1}, "ground_state": {"method": "r²SCAN", "program": "dft", "energy_above_hull_meV_per_atom": 76, "magnetic_order": "none"}, "notes_on_the_results": {"notes": ["The conductivity would be 5% higher without four-phonon scattering, and 1% lower in the relaxation-time approximation.", "Our own correction for the longest sound waves, which phono3py's mesh samples poorly, gives 12% of the conductivity.", "By the fitted force constants, the lowest optical mode at Γ is 170 cm⁻¹, moving the atoms mostly along c, with 95% of its kinetic energy on Zn; and the lowest mode of the waves that double the cell, at q = (1/2, 1/2, 0), is 98 cm⁻¹, with 65% of its kinetic energy on Zn, 21% on O and 14% on Mg.", "A separate calculation of its harmonic spectrum, by frozen waves, found no imaginary mode at its own wavevectors."]}, "run_times": {"this_property": ["Drawing of randomly displaced supercells: 2 s on 4 vCPUs (Intel Xeon).", "r²SCAN single point, 144 runs: from 4 s (24 atoms, 9 k-points) to 94 s (40 atoms, 12 k-points) on 4 vCPUs, summing to 34 min.", "r²SCAN DFPT permittivity and Born charges with their ground state (8 atoms, 200 k-points, further k-points of its own for the field's response): 12 s on 4 vCPUs (Intel Xeon 6975P-C).", "phono3py and FourPhonon, phonon Boltzmann transport with three-phonon scattering and randomly sampled four-phonon processes, after a fit of force constants to given forces (8 atoms, 1,210 three-phonon q-points): 3.3 min on 16 vCPUs (AMD EPYC).", "Together these used 3.2 vCPU-hours."]}}